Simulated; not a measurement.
{"conductor": "Cu (fcc)", "boundary": "Σ13 (320)[001] symmetric tilt boundary", "disorientation_deg": 22.6, "guest": "Ni", "series": ["The resistance that guests add to the Σ13 (320)[001] symmetric tilt boundary of Cu (fcc)", "The resistance that Ni adds to conductors' grain boundaries"], "method": "Landauer transmission at zero bias between two semi-infinite perfect crystals, from plane-wave PAW DFT in our DFT code, in r²SCAN, PBEsol and LAK (the meta-GGA of Lebeda, Aschebrock and Kümmel), all on one structure. The junction's potential comes from a slab of 98 atoms, with about 15 Å or more of each crystal, k-points that span 38 Å or more, a Gaussian smearing of 0.1 eV and no search for lower electronic states. Each crystal's potential comes from a bulk run of its own. The plane waves fade out smoothly around 480 eV in r²SCAN, 360 eV in PBEsol and 570 eV in LAK. The conductance per area, G, is averaged over the electrons' energies at 300 K, with the atoms at rest, and is summed over 1,749 inequivalent k-points in r²SCAN, which the program refined. With G₁ and G₂ the perfect crystals' ballistic conductances, the specific resistance is 1/G − (1/G₁ + 1/G₂)/2, a formula that takes the arriving electrons' directions to be randomised. 1 fΩ m² is 10⁻¹⁵ Ω m². Those sizes and methods are of the cell with 4.34 guests per nm². The clean boundary has the same cutoffs, in its own repeat.", "structure_found_by": "The clean boundary is flat, ordered and at 0 K. 3,648 trials on interatomic potentials, ranked by the learned potential PET-MAD, proposed its forms. r²SCAN relaxed the best in a periodic bicrystal, whose boundaries are about 13 Å apart, and this is the lowest that ended soundly, or the simplest that ties with it. It was then set between two perfect crystals at r²SCAN's lattice, which were held at the offset of that bicrystal's grains, and r²SCAN relaxed the 19 Å between them again, in a slab with about 7 Å or more of each. At 1.45 guests per nm², a learned potential proposed the guest's sites, r²SCAN relaxed 11 of them, and the lowest sound one was taken. Each denser cell starts from that site in a smaller repeat, with no new search, so it needn't be the lowest form at its coverage, and whether it would form wasn't calculated. Every cell was relaxed as a bicrystal with guests at one of its two boundaries, whose grains could part and slide, and then between perfect crystals as the clean one was. The guests are an ordered array, and not a random one. The dilute guest had no moment over 0.1 μB, so no cell has spin.", "tests": "On 15 ordered grain boundaries in 11 conductors, 25 Å of each crystal in the slab changed the resistance by at most 0.5%. Relaxing a region about 10 Å thicker around each of those boundaries changed its resistance by at most 2%. As a second code, SIESTA with TBtrans repeated 200 of our smaller ordered boundaries in PBEsol, on the same structures and by the same formula. Of those, 95 had a guest, and 183 were drawn at random. It gave no result on 2 more. Our DFT code's whole resistance differed from SIESTA's by a median 1.3%, and by at most 20%. In seven null tests, in which the guest was the host's own atom in a shaken supercell, the resistance came within 1.5% of the clean boundary's, and our margin for a real change is twice that. Without the refined run, what the guests add in the main method moved by a median 0.2% of the clean boundary's resistance, and by at most 3%, in 51 cells of 19 cases. A null test at copper's coherent twin was then 3.6% off, so without that run the margin is 7% at a boundary that reflects under a tenth.", "lab_check": "We found no usable measurement of what a known amount of an impurity adds to a boundary's resistance. On elemental metals' clean boundaries this method missed its lab check, as in earlier studies, since real polycrystals resisted up to several times as much.", "the_dilute_site": {"about": "In r²SCAN, PBEsol and RPBE, on r²SCAN's structures, scaled to each method's lattice, at a fixed length and at 0 K. A negative energy favours the boundary over the guest's lowest site in the bulk. In 20 tests, twice the area moved such an energy by about 0.04 eV on average (3 to 6% of the mean size), and by 0.2 eV at most. The lab check above isn't of these energies.", "sort": "in place of Cu", "distance_from_the_boundary's_plane_A": 3.43, "segregation_energy_eV": {"r²SCAN": 0.0, "PBEsol": 0.0, "RPBE": 0.0}}, "by_coverage": [{"guests_per_nm2": 1.45, "guests'_spacing_along_their_rows_and_between_those_A": [8.4, 8.2], "doubts": ["Some of these results are doubtful; see the notes after them."], "results": {"r²SCAN": {"specific_resistance_fOhm_m2": 0.14, "conductance_per_fOhm_m2": 1.001, "perfect_crystal's_ballistic_conductance_per_fOhm_m2": 1.16, "percent_of_channels_reflected": 14.0, "program's_estimate_of_the_k_sum's_error_in_the_conductance_percent": 0.3}, "PBEsol": {"specific_resistance_fOhm_m2": 0.138, "conductance_per_fOhm_m2": 1.004, "perfect_crystal's_ballistic_conductance_per_fOhm_m2": 1.17, "percent_of_channels_reflected": 13.9, "program's_estimate_of_the_k_sum's_error_in_the_conductance_percent": 0.3}, "LAK": {"specific_resistance_fOhm_m2": 0.144, "conductance_per_fOhm_m2": 0.9959, "perfect_crystal's_ballistic_conductance_per_fOhm_m2": 1.16, "percent_of_channels_reflected": 14.3, "program's_estimate_of_the_k_sum's_error_in_the_conductance_percent": 0.3}}, "clean_boundary's_specific_resistance_fOhm_m2": {"r²SCAN": 0.117, "PBEsol": 0.116, "LAK": 0.12}, "added_resistance_fOhm_m2": {"r²SCAN": 0.023, "PBEsol": 0.022, "LAK": 0.023}, "added_as_percent_of_the_clean": {"r²SCAN": 19, "PBEsol": 19, "LAK": 20}, "agreement": "All 3 methods with a value have it raise the resistance, by 19% to 20%.", "in_r²SCAN": {"guest's_neighbours_within_1.25_times_its_shortest_bonds_A": {"Cu": [2.35, 2.46, 2.46, 2.46, 2.5, 2.5, 2.52, 2.54, 2.54, 2.55, 2.63, 2.63]}, "widening_over_the_clean_boundary_A": -0.02, "grains'_slide_from_the_start_A": 0.01, "largest_change_in_a_distance_under_3.5_A_from_the_start_A": 0.03, "guest's_Bader_charge_e": -0.09}, "notes_on_the_results": {"doubts": ["In r²SCAN and PBEsol and LAK this cell or the clean one lacks the second, refined self-consistent run, so their difference is less sure."]}}, {"guests_per_nm2": 4.34, "guests'_spacing_along_their_rows_and_between_those_A": [3.6, 6.4], "doubts": ["Some of these results are doubtful; see the notes after them."], "results": {"r²SCAN": {"specific_resistance_fOhm_m2": 0.189, "conductance_per_fOhm_m2": 0.9545, "perfect_crystal's_ballistic_conductance_per_fOhm_m2": 1.16, "percent_of_channels_reflected": 18.1, "program's_estimate_of_the_k_sum's_error_in_the_conductance_percent": 0.2}, "PBEsol": {"specific_resistance_fOhm_m2": 0.186, "conductance_per_fOhm_m2": 0.9578, "perfect_crystal's_ballistic_conductance_per_fOhm_m2": 1.17, "percent_of_channels_reflected": 17.9, "program's_estimate_of_the_k_sum's_error_in_the_conductance_percent": 0.2}, "LAK": {"specific_resistance_fOhm_m2": 0.194, "conductance_per_fOhm_m2": 0.9489, "perfect_crystal's_ballistic_conductance_per_fOhm_m2": 1.16, "percent_of_channels_reflected": 18.4, "program's_estimate_of_the_k_sum's_error_in_the_conductance_percent": 0.2}}, "clean_boundary's_specific_resistance_fOhm_m2": {"r²SCAN": 0.117, "PBEsol": 0.116, "LAK": 0.12}, "added_resistance_fOhm_m2": {"r²SCAN": 0.072, "PBEsol": 0.071, "LAK": 0.073}, "added_as_percent_of_the_clean": {"r²SCAN": 61, "PBEsol": 61, "LAK": 61}, "agreement": "All 3 methods with a value have it raise the resistance, by 61%.", "in_r²SCAN": {"guest's_neighbours_within_1.25_times_its_shortest_bonds_A": {"Cu": [2.35, 2.45, 2.47, 2.47, 2.49, 2.49, 2.51, 2.54, 2.54, 2.54, 2.62, 2.62]}, "widening_over_the_clean_boundary_A": -0.06, "grains'_slide_from_the_start_A": 0.06, "largest_change_in_a_distance_under_3.5_A_from_the_start_A": 0.06, "guest's_Bader_charge_e": -0.08}, "notes_on_the_results": {"doubts": ["In r²SCAN and PBEsol and LAK this cell or the clean one lacks the second, refined self-consistent run, so their difference is less sure."]}}], "the_boundary": {"about": "In r²SCAN, for the clean boundary in the periodic bicrystal. A bond joins atoms within 3.05 Å. An atom is disturbed if its neighbours lie, as a root mean square, over a tenth of the shortest bond from their places in either grain.", "lattice_constants_A": [3.576, 3.576, 3.576], "energy_J_m2": 0.842, "excess_volume_A3_per_A2": 0.23, "repeat's_area_A2": 23.0, "the_boundary's_plane_is": "a mirror", "disturbed_atoms_per_nm2": 34.7, "net_bonds_missing_per_nm2": 13.0, "shortest_distances_A": {"bicrystal": {"Cu–Cu": 2.27}, "bulk": {"Cu–Cu": 2.53}}}, "structure_at_4.34_guests_per_nm2": {"guest's_place_among_the_atoms_between_counted_from_0": 12, "repeat_in_the_plane_A": [[3.5757, 0.0, 0.0], [1.7878, 6.4461, 0.0]], "lower_crystal": {"fills_the_heights_below_A": 3.123, "vectors_A": [[-3.5757, 0.0, 0.0], [-1.7878, -6.4461, 0.0], [0.0, 2.4793, 0.4959]], "atoms_A": [["Cu", 0.0, -0.007, 6.346]]}, "atoms_between_A": [["Cu", 1.788, 4.458, 3.375], ["Cu", 3.576, 0.487, 3.865], ["Cu", 3.576, 2.974, 4.356], ["Cu", 3.576, 5.449, 4.873], ["Cu", 1.788, 1.485, 5.341], ["Cu", 1.788, 3.966, 5.861], ["Cu", 0.0, -0.007, 6.353], ["Cu", 3.575, 2.484, 6.824], ["Cu", 3.575, 4.944, 7.378], ["Cu", 1.787, 0.995, 7.804], ["Cu", 1.787, 3.459, 8.362], ["Cu", 1.787, 5.926, 8.841], ["Ni", 3.575, 1.994, 9.229], ["Cu", 3.575, 4.408, 9.917], ["Cu", 1.787, 0.474, 10.207], ["Cu", 1.787, 2.97, 10.871], ["Cu", 1.788, 5.395, 11.377], ["Cu", 3.575, 1.488, 11.522], ["Cu", 3.577, 3.898, 12.649], ["Cu", 1.789, 0.125, 12.654], ["Cu", 3.578, 1.466, 13.793], ["Cu", 1.79, 5.382, 13.927], ["Cu", 1.79, 2.963, 14.415], ["Cu", 1.79, 0.435, 15.109], ["Cu", 3.578, 4.389, 15.396], ["Cu", 3.578, 1.964, 16.102], ["Cu", 1.79, 5.874, 16.486], ["Cu", 1.79, 3.429, 16.976], ["Cu", 1.79, 0.938, 17.539], ["Cu", 3.578, 4.895, 17.957], ["Cu", 3.578, 2.437, 18.523], ["Cu", 1.79, 6.385, 18.984], ["Cu", 1.79, 3.913, 19.481], ["Cu", 1.789, 1.433, 19.998], ["Cu", 3.577, 5.395, 20.465], ["Cu", 3.578, 2.922, 20.986], ["Cu", 3.577, 0.433, 21.472], ["Cu", 1.79, 4.404, 21.966]], "upper_crystal": {"fills_the_heights_above_A": 22.217, "vectors_A": [[3.5757, 0.0, 0.0], [1.7878, 6.4461, 0.0], [0.0, -2.4793, 0.4959]], "atoms_A": [["Cu", 0.002, -0.061, 18.994]]}}, "notes_on_the_results": {"doubts": ["In r²SCAN the guest hardly binds to this boundary, if at all, so it wouldn't gather there. Its site lies 3.4 Å from the plane, inside a grain."]}, "run_times": ["r²SCAN relaxation between two leads, in our DFT code (66 atoms): 12 s on one H200.", "r²SCAN relaxation of a bicrystal and its third vector, in our DFT code (150 atoms): 16 s on one H100.", "r²SCAN relaxation of a bicrystal and its third vector, in our DFT code (150 atoms): 84 s on 32 vCPUs (Intel Xeon).", "r²SCAN relaxation between two leads, in our DFT code, 2 runs (66 to 198 atoms): 18 to 34 s each on one H100.", "r²SCAN transmission in our DFT code, 2 runs (98 to 294 atoms): 124 to 775 s each on one H100.", "PBEsol transmission in our DFT code, 3 runs (98 to 294 atoms): 50 to 674 s each on one H100.", "LAK transmission in our DFT code, 2 runs (98 to 294 atoms): 148 to 1,341 s each on one H100.", "r²SCAN transmission in our DFT code (98 atoms): 605 s on 32 vCPUs (Intel Xeon).", "LAK transmission in our DFT code (98 atoms): 562 s on 32 vCPUs (AMD EPYC).", "r²SCAN relaxation of a bicrystal and its third vector, in our DFT code, 2 runs (50 atoms): 40 to 66 s each on 16 vCPUs (AMD EPYC, Intel Xeon 6975P-C)."]}